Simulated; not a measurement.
{"formula": "VNiPd2As2", "space_group": "Pmc2_1", "property": "relaxed structure and formation energy", "method": {"name": "r²SCAN", "program": "dft", "known_error": "On magnetic metals in our tests, it missed measured formation enthalpies by 0.08 eV per atom and volumes by 2% on average. Its competing phases and elements may have used any of our builds. Put on one zero, their energies agreed within 0.13 meV per atom in nine of ten, but about one magnetic run in fifty ended in another state."}, "notes": ["A learned potential took the relaxation's first steps, and DFT finished it. No distortion of lower symmetry was looked for, except any that an order of spins or orbitals brings, so the crystal may be unstable against one.", "The hull is built from a list of measured and predicted phases of these elements, in the same method. Most of those were relaxed by a learned potential and then loosely by DFT, which in a few left the potential's cell as it was.", "In our tests the cohesive energies of 22 transition metals missed by 0.4 eV per atom on average, and a compound carries its elements' errors in proportion.", "The states at the Fermi level are averaged over about 0.1 eV.", "A label such as Pd1 counts that element's sites, in the structure's order.", "Our list of phases has no other structure of this formula, so none was compared.", "r²SCAN can give a metal moments that are too large, or that the real one lacks, and can choose the wrong order."], "values": {"formation_energy_eV_per_atom": -0.408, "energy_above_hull_meV_per_atom": 37, "cohesive_energy_eV_per_atom": 4.29, "band_gap_eV": 0.0, "states_at_fermi_level_per_eV_per_atom": 0.38, "unenhanced_sommerfeld_coefficient_mJ_per_K2_per_mol_of_atoms": 0.9, "density_g_per_cm3": 8.93, "volume_Å3_per_atom": 14.64, "magnetic_order": "antiferromagnetic", "kind_of_order_is_decided_in_this_method": true, "net_moment_μB_per_formula_unit": 0.0, "dimensions_of_bonding": 3, "is_polar": true, "nearest_neighbours_Å": {"Ni–As": 2.31, "Pd–As": 2.43, "V–As": 2.54}, "neighbours": {"V": "5 As (1 at 2.54, 2 at 2.60 and 2 at 2.69 Å), 4 Ni (2 at 2.80 and 2 at 2.92 Å), 4 Pd (2 at 3.02, 1 at 3.09 and 1 at 3.23 Å) and 2 V at 3.28 Å [1 more As at 3.51 Å]", "Ni": "4 As (1 at 2.31, 2 at 2.35 and 1 at 2.38 Å), 4 V (2 at 2.80 and 2 at 2.92 Å) and 3 Pd (1 at 2.81 and 2 at 2.85 Å) [NiAs₄ tetrahedron, angles 99 to 114°]", "Pd1": "4 As (2 at 2.43 and 2 at 2.60 Å), 2 Ni at 2.85 Å, 4 Pd (2 at 2.86 and 2 at 2.98 Å) and 2 V at 3.09 and 3.23 Å", "Pd2": "5 As (1 at 2.52, 2 at 2.55 and 2 at 3.13 Å), 1 Ni at 2.81 Å, 4 Pd (2 at 2.86 and 2 at 2.98 Å) and 2 V at 3.02 Å", "As1": "2 Ni at 2.35 Å, 6 Pd (2 at 2.43, 2 at 2.55 and 2 at 3.13 Å) and 1 V at 2.54 Å", "As2": "2 Ni at 2.31 and 2.38 Å, 3 Pd (1 at 2.52 and 2 at 2.60 Å) and 4 V (2 at 2.60 and 2 at 2.69 Å) [AsNi₂Pd₃V₄ tricapped trigonal prism]"}, "shortest_distances_of_other_pairs_Å": {"Ni–Ni": 3.75}, "lowest_mixture_of_other_formulas": [{"formula": "V3Ni4As4", "space_group": "Pm", "share_of_atoms": 0.423, "formation_energy_eV_per_atom": -0.477, "structure_is_from": "OQMD"}, {"formula": "Pd3As", "space_group": "I-4", "share_of_atoms": 0.41, "formation_energy_eV_per_atom": -0.368, "structure_is_from": "the Materials Project"}, {"formula": "VAs", "space_group": "Cmcm", "share_of_atoms": 0.103, "formation_energy_eV_per_atom": -0.658, "structure_is_from": "the Materials Project"}, {"formula": "NiPd2As2", "space_group": "Ibam", "share_of_atoms": 0.064, "formation_energy_eV_per_atom": -0.381, "structure_is_by_analogy": true}], "energy_above_that_mixture_meV_per_atom": 37}, "structure": {"cell": {"a": 3.746, "b": 7.451, "c": 6.294}, "sites": [["V", "2a", 0, 0.0623, 0], ["Ni", "2b", 0.5, 0.1771, 0.3289], ["Pd", "2a", 0, 0.3422, 0.6092], ["Pd", "2b", 0.5, 0.3769, 0.95], ["As", "2a", 0, 0.3464, 0.2228], ["As", "2b", 0.5, 0.1124, 0.6993]], "relaxed_in": "r²SCAN", "before_relaxation": {"source": "a calculated one from the Alexandria database", "space_group": "Pmc2_1", "cell": {"a": 3.808, "b": 7.443, "c": 6.224}, "sites": [["V", "2a", 0, 0.0597, 0], ["Ni", "2b", 0.5, 0.1828, 0.327], ["Pd", "2a", 0, 0.3328, 0.604], ["Pd", "2b", 0.5, 0.386, 0.9398], ["As", "2a", 0, 0.3443, 0.2059], ["As", "2b", 0.5, 0.1085, 0.7017]]}}, "notes_on_the_results": {"notes": ["Through its 5 As, V shares edges with 4 V, 4 Ni and 4 Pd, and corners with 4 V (V–As–V 140°), 2 Ni and 10 Pd. Through its 4 As, Ni shares edges with 4 V and 4 Pd, and corners with 2 V, 4 Ni (Ni–As–Ni 105 to 122°) and 10 Pd. Through its 4 As, Pd1 shares edges with 2 V, 2 Ni and 4 Pd, and corners with 6 V, 4 Ni and 6 Pd (Pd–As–Pd 92 to 132°). Through its 5 As, Pd2 shares edges with 2 V, 2 Ni and 8 Pd, and corners with 4 V, 6 Ni and 6 Pd (Pd–As–Pd 132 to 133°).", "The formation energy is relative to bcc V, ferromagnetic fcc Ni, fcc Pd (ferromagnetic in r²SCAN, unlike the real metal; the moments lower that metal by about 10 meV per Pd atom) and black As (not its usual form)."]}, "run_times": {"relaxation_and_ground_state": ["The learned potential PET-OMat, first guess at the structure, which DFT may not use (12 atoms): 13 s on 4 vCPUs (AMD EPYC).", "r²SCAN single point, 2 runs (12 atoms): 22 s (48 k-points, spin-polarised) and 23 s (270 k-points, light settings) on 4 vCPUs (AMD EPYC).", "r²SCAN single point, 16 runs (spin-polarised): from 10 s (12 atoms, 256 k-points, light settings) to 66 s (24 atoms, 256 k-points) on 16 vCPUs, summing to 9.5 min.", "r²SCAN relaxation, 2 runs (spin-polarised): 40 s (12 atoms, 224 k-points, 7 steps) and 78 s (24 atoms, 120 k-points, 6 steps) on 16 vCPUs (AMD EPYC).", "r²SCAN single point with band energies (24 atoms, 256 k-points, bands at 147 k-points, spin-polarised): 2.2 min on 16 vCPUs (AMD EPYC).", "Together these used 3.7 vCPU-hours."]}}